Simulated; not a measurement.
{"formula": "TiPd6Pt", "space_group": "P4/mmm", "property": "relaxed structure and formation energy", "method": {"name": "r²SCAN", "program": "dft", "known_error": "On alloys and other crystals with few anions or none in our tests, it missed measured formation enthalpies by 0.05 eV per atom and volumes by 1.5% on average. Its competing phases and elements may have used any of our builds. Put on one zero, their energies agreed within 0.13 meV per atom in nine of ten, but about one magnetic run in fifty ended in another state."}, "notes": ["A learned potential took the relaxation's first steps, and DFT finished it. No distortion of lower symmetry was looked for, except any that an order of spins or orbitals brings, so the crystal may be unstable against one.", "The values with spin–orbit coupling rest on a further run, with no atom moved. All the others leave it out.", "The hull is built from a list of measured and predicted phases of these elements, in the same method. Most of those were relaxed by a learned potential and then loosely by DFT, which in a few left the potential's cell as it was.", "In our tests the cohesive energies of 22 transition metals missed by 0.4 eV per atom on average, and a compound carries its elements' errors in proportion.", "The states at the Fermi level are averaged over about 0.1 eV.", "A label such as Pd1 counts that element's sites, in the structure's order.", "The formation energy is relative to ω-Ti (lower in r²SCAN than its usual form), fcc Pd (ferromagnetic in r²SCAN, unlike the real metal; the moments lower that metal by about 10 meV per Pd atom) and fcc Pt.", "Our list of phases has no other structure of this formula, so none was compared."], "structure": {"cell": {"a": 5.524, "c": 3.906}, "sites": [["Ti", "1a", 0, 0, 0], ["Pd", "2f", 0, 0.5, 0], ["Pd", "4k", 0.2456, 0.2456, 0.5], ["Pt", "1c", 0.5, 0.5, 0]], "relaxed_in": "r²SCAN", "before_relaxation": {"source": "a calculated one from the Alexandria database", "space_group": "P4/mmm", "cell": {"a": 5.581, "c": 3.935}, "sites": [["Ti", "1a", 0, 0, 0], ["Pd", "2f", 0, 0.5, 0], ["Pd", "4k", 0.2455, 0.2455, 0.5], ["Pt", "1c", 0.5, 0.5, 0]]}}, "values": {"formation_energy_eV_per_atom": -0.361, "energy_above_hull_meV_per_atom": 63, "cohesive_energy_eV_per_atom": 4.73, "band_gap_eV": 0.0, "states_at_fermi_level_per_eV_per_atom": 0.95, "unenhanced_sommerfeld_coefficient_mJ_per_K2_per_mol_of_atoms": 2.24, "density_g_per_cm3": 12.28, "volume_Å3_per_atom": 14.9, "magnetic_order": "none", "formation_energy_with_spin_orbit_eV_per_atom": -0.36, "band_gap_with_spin_orbit_eV": 0.0, "states_at_fermi_level_with_spin_orbit_per_eV_per_atom": 1.01, "dimensions_of_bonding": 3, "is_polar": false, "nearest_neighbours_Å": {"Pd–Pd": 2.71, "Ti–Pd": 2.74, "Pd–Pt": 2.76}, "neighbours": {"Ti": "12 Pd (8 at 2.74 and 4 at 2.76 Å) [cuboctahedron]", "Pd1": "2 Ti at 2.76 Å, 2 Pt at 2.76 Å and 8 Pd at 2.76 Å [cuboctahedron]", "Pd2": "8 Pd (2 at 2.71, 4 at 2.76 and 2 at 2.81 Å), 2 Ti at 2.74 Å and 2 Pt at 2.79 Å [cuboctahedron]", "Pt": "12 Pd (4 at 2.76 and 8 at 2.79 Å) [cuboctahedron]"}, "shortest_distances_of_other_pairs_Å": {"Ti–Ti": 3.91, "Pt–Pt": 3.91, "Ti–Pt": 3.91}, "lowest_mixture_of_other_formulas": [{"formula": "TiPd8", "space_group": "I4/mmm", "share_of_atoms": 0.75, "formation_energy_eV_per_atom": -0.357, "structure_is_by_analogy": true}, {"formula": "TiPd2Pt3", "space_group": "Cmmm", "share_of_atoms": 0.25, "formation_energy_eV_per_atom": -0.629, "structure_is_by_analogy": true}], "energy_above_that_mixture_meV_per_atom": 63}, "notes_on_the_results": {"notes": ["No lower state came from starting with parallel or opposed spins."]}, "run_times": {"relaxation_and_ground_state": ["The learned potential PET-MAD, first guess at the structure, which DFT may not use (8 atoms): 14 s on 4 vCPUs (AMD EPYC).", "r²SCAN single point, 19 runs: from 7 s (8 atoms, 384 k-points, light settings) to 28 s (16 atoms, 160 k-points, spin-polarised, light settings) on 4 vCPUs (AMD EPYC), summing to 4.4 min.", "r²SCAN single point (16 atoms, 160 k-points, spin-polarised, light settings): 15 s on 16 vCPUs (AMD EPYC).", "r²SCAN relaxation (8 atoms, 300 k-points, 5 steps): 11 s on 4 vCPUs (AMD EPYC).", "r²SCAN single point with band energies (8 atoms, 350 k-points, bands at 194 k-points): 19 s on 4 vCPUs (AMD EPYC).", "r²SCAN single point with density of states (8 atoms, 250 k-points, 2,000-point k-mesh for the density of states): 21 s on 4 vCPUs (AMD EPYC).", "r²SCAN+SOC single point with density of states (8 atoms, 250 k-points, 2,000-point k-mesh for the density of states): 28 s on 16 vCPUs (AMD EPYC).", "Together these used 34 vCPU-minutes."]}}